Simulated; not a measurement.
{"material": "amorphous Si₅₄B₂₃Ca₁₈Al₅ oxide", "nominal_atomic_percent": {"Al": 1.87, "B": 8.58, "Ca": 6.72, "O": 62.69, "Si": 20.15}, "how_its_cells_were_made": "The learned potential PET-MAD-S 1.6 cooled 6 melts of about 99 atoms (starting temperature 3900 to 4400 K) at 110 to 120 K/ps, with its pressure corrected to DFT's, to 45% of their starting temperature, and then to 300 K in a few ps. VASP, in r²SCAN+rVV10 without spin, then relaxed each glass's atoms and volume at 0 K. Springs kept the hot anions from pairing. So fast a quench leaves more disorder than a real glass has, and the composition may really crystallise or unmix.", "cell": "Number 3 of 6. One cell's values scatter about the glass's.", "atoms_in_the_cell": {"Al": 2, "B": 8, "Ca": 6, "O": 61, "Si": 20}, "structure": {"method": "A learned potential's quench, last relaxed in r²SCAN+rVV10 by our DFT code.", "cubic_cell_side_angstrom": 11.203, "positions_angstrom": {"Al": [[8.89, 4.68, 9.64], [6.73, 4.53, 2.8]], "B": [[0.12, 9.87, 4.42], [7.5, 6.26, 0.42], [2.69, 4.86, 2.69], [8.09, 7.73, 4.65], [6.31, 1.07, 10.07], [5.79, 6.8, 4.44], [10.1, 3.05, 0.35], [8.62, 5.44, 5.63]], "Ca": [[6.3, 3.66, 11.02], [9.78, 2.99, 7.01], [0.73, 10.67, 7.58], [10.54, 7.28, 5.99], [9.1, 10.63, 5.95], [4.07, 1.95, 7.9]], "O": [[3.26, 3.93, 7.99], [8.71, 6.46, 4.69], [1.12, 7.66, 1.35], [2.89, 8.25, 3.42], [2.51, 3.03, 11.19], [10.28, 2.42, 4.12], [6.02, 2.97, 6.82], [3.4, 9.74, 10.18], [7.86, 5.85, 10.38], [0.51, 9.18, 3.31], [9.0, 3.43, 10.87], [4.17, 4.92, 10.3], [9.89, 10.2, 8.11], [10.71, 11.11, 4.14], [2.92, 0.07, 8.05], [8.9, 8.77, 4.81], [0.25, 9.48, 5.69], [8.37, 8.95, 9.93], [2.44, 3.58, 3.0], [4.59, 7.11, 5.06], [1.61, 5.31, 10.24], [0.85, 9.34, 10.56], [4.95, 9.48, 8.06], [7.07, 1.33, 0.03], [9.31, 7.61, 7.76], [1.62, 1.52, 4.42], [5.71, 3.14, 2.26], [2.91, 5.26, 1.39], [10.9, 6.98, 10.36], [5.88, 0.42, 6.86], [3.82, 1.37, 2.98], [1.81, 0.54, 10.71], [2.66, 5.72, 3.73], [6.73, 7.79, 4.51], [10.5, 4.8, 8.98], [8.17, 1.54, 6.08], [7.52, 9.59, 7.5], [6.53, 11.11, 9.4], [1.38, 1.52, 1.84], [2.16, 7.14, 5.84], [2.37, 8.81, 7.9], [8.0, 3.84, 8.36], [3.6, 6.56, 8.18], [5.88, 1.75, 4.57], [6.96, 5.31, 1.25], [2.37, 9.93, 1.46], [5.89, 5.62, 3.81], [5.47, 2.03, 9.67], [8.16, 3.73, 3.36], [7.59, 7.56, 0.85], [11.15, 2.39, 10.92], [9.77, 4.93, 6.06], [10.24, 3.31, 1.69], [11.1, 1.26, 6.37], [9.95, 8.7, 0.84], [7.87, 10.21, 1.03], [8.63, 1.34, 2.19], [0.94, 6.61, 8.0], [5.72, 5.08, 8.29], [7.36, 5.13, 6.14], [6.15, 0.49, 2.3]], "Si": [[8.86, 8.99, 8.38], [2.34, 7.24, 7.46], [2.34, 1.99, 3.05], [3.46, 9.86, 8.55], [0.38, 5.9, 9.37], [6.59, 1.65, 6.01], [7.49, 0.51, 1.39], [2.14, 10.2, 11.08], [1.75, 8.75, 2.4], [3.11, 7.06, 4.5], [2.77, 4.63, 11.11], [0.05, 1.31, 4.77], [6.24, 10.44, 7.95], [0.09, 8.15, 0.18], [5.4, 1.73, 3.02], [9.27, 2.71, 2.86], [8.42, 8.86, 0.33], [4.12, 5.08, 8.62], [6.79, 4.3, 7.39], [1.38, 1.9, 0.27]]}}, "density": {"method": "The volume that VASP's r²SCAN+rVV10 gave after the learned potential's quench.", "known_error": "It was 4% from the measured density (root mean square) in 45 oxide glasses and dense films.", "g_per_cm3": 2.27}, "thermal_conductivity": {"method": "Calculated by the harmonic theory of Allen and Feldman, in r²SCAN+rVV10 without spin, by our plane-wave PAW DFT code. That relaxed the cell's atoms again at its volume, to 0.003 eV/Å, and found its force constants by perturbation theory, at 500 eV and Γ. They were interpolated to 4×4×4 wavevectors, with the long-ranged forces of the Born charges. A mode's diffusivity sums its couplings to the others by the heat flux, and we gave that sum's delta function a Gaussian's standard deviation of 1.5 meV, which is four spacings of the lower half of the modes. The modes have Bose–Einstein statistics, and the structure is frozen at every temperature. Anharmonicity, the long free paths of sound waves, any electrons' heat and a film's interfaces are left out.", "known_error": "It usually reads low, and it failed its check on films. For about 55 bulk oxide glasses at room temperature, it gave a median 0.8 of the measured value, and 0.65 to 1.1 for eight in ten. About a quarter of those were measured as diffusivities, which we multiplied by our own heat capacities. For 19 oxide and nitride films the median was 0.8 too, but that range was 0.5 to 1.6, and it predicted the changes between one laboratory's films no better than assuming none. In–Zn and In–Ga–Zn oxides read 0.45 to 0.75, and no oxide of Hf or Zr could be checked. Other temperatures are nearly unchecked, and the cold values can be much lower still, as Si₃N₄'s was at 100 K.", "at_300_k_w_per_m_k": 0.766, "along_x_y_and_z_at_300_k_w_per_m_k": [0.719, 0.782, 0.798], "by_temperature_w_per_m_k": {"100 K": 0.395, "150 K": 0.54, "200 K": 0.64, "250 K": 0.712, "300 K": 0.766, "400 K": 0.841, "500 K": 0.887, "600 K": 0.918}}, "dielectric_response": {"method": "Perturbation theory in r²SCAN+rVV10 by our DFT code, on a shifted 2×2×2 mesh, with the ions' part from the harmonic modes at Γ. One soft mode can dominate that part in a cell.", "known_error": "These weren't themselves checked against measurements. In 356 oxide cells both constants were a median 2% above those of a method in VASP, whose static constant erred by about 25% against measured oxides. That one was 1.6 to 1.8 times too high for five of nine films with much La or Zr, and only 0.4 to 0.6 of the four highest measured constants, those of Nb₂O₅, SrTa₂O₆, LaLuO₃ and a bismuth borate.", "electronic_dielectric_constant": 2.25, "static_dielectric_constant": 5.18, "mean_born_charges_e": {"Al": 2.64, "B": 2.17, "Ca": 2.27, "O": -1.64, "Si": 3.2}}, "run_times": ["r²SCAN+rVV10 relaxation, perturbation theory with a field and Allen–Feldman sums in our DFT code (97 atoms): 426 s on 16 vCPUs (AMD EPYC)."]}